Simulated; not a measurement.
{"material": "amorphous La₄₆Hf₄₀Sc₁₄ oxide", "family": "amorphous high-κ oxides", "design": {"base": "La", "second": "Hf", "second_percent": 40, "third": "Sc", "third_percent": 14, "fourth": null, "fourth_percent": 0, "nitrogen": 0}, "nominal_atomic_percent": {"Hf": 14.81, "La": 17.04, "O": 62.96, "Sc": 5.19}, "method": "One cell of this glass, which learned potentials quenched from the melt and DFT then relaxed. One cell's values scatter about the glass's. Springs kept the hot anions from pairing. So fast a quench leaves more disorder than a real glass has, and the composition may really crystallise or unmix. VASP then calculated the cells in r²SCAN+rVV10 at one k-point, without spin. A cell counts as relaxed if no force is over 0.15 eV/Å. A learned potential proposes how the ions follow a strain or a field, and directions in which it slides are pinned. That can leave one cell's modulus a fifth too high. The moduli are Voigt's averages, an upper bound. Neighbours are counted within 1.32 times the cation's usual distance to its three nearest anions, and their means are over the cations. The mean bond length averages each kind of bond's median. The formation energy is from the elements' crystals and molecules, whose runs had their own cutoff and k-meshes, with no correction. The electrons' responses are plain r²SCAN's. The spectrum is of independent electrons on a finer mesh, with the empty bands raised by HSE06's shift. Tauc's line is fitted where α is 30,000 to 200,000 per cm, and no gap is given where it ends well below the cells' lowest transitions. The index is at 633 nm, from ε∞ in a finite field, with that spectrum's dispersion.", "check_against_measurements": {"summary": "Against measurements on dense films and bulk glasses of oxides and oxynitrides, this method's mean error, and its root-mean-square error in a change, were: density 1% low and 5% (45 cases); Young's modulus 18% low and 21% (29 cases); index 1% high and 3% (34 cases); dielectric constant κ 3% low and 37% (76 cases); Tauc gap 13% low and 23% (31 cases, and 1 with no value). Over amorphous materials of all sorts, they were 1% high and 2% for 50 bond lengths, and 1% high and 13% for 53 coordination numbers. No formation energy or thermal conductivity was compared.", "properties": {"density": {"bar": "met", "least_change_taken_as_resolved": "12%"}, "Young's modulus": {"bar": "missed, with an error in a change of 21% (23% among films), against a bar of 11% and 64% for predicting no change", "least_change_taken_as_resolved": "26%"}, "refractive index": {"bar": "missed, with an error in a change of 4.1% among films, against a bar of 3.5% and 19% for predicting no change", "least_change_taken_as_resolved": "7%"}, "dielectric constant κ": {"bar": "missed, with an error in a change of 37% (45% among films), against a bar of 15% and 90% for predicting no change", "least_change_taken_as_resolved": "57%"}, "Tauc gap": {"bar": "missed, with an error in a change of 23%, against a bar of 9% and 39% for predicting no change", "least_change_taken_as_resolved": "26%"}, "mean bond length": {"bar": "missed, with an error in a change of 2.7% among films, against a bar of 2% and 22% for predicting no change", "least_change_taken_as_resolved": "4%"}, "mean coordination number": {"bar": "missed, with an error in a change of 13% (15% among films), against a bar of 10% and 69% for predicting no change", "least_change_taken_as_resolved": "17%"}}}, "known_limit": "In the comparison with measurements, five of nine films with much La or Zr had a calculated κ of 1.6 to 1.8 times the measured one, though two of LaLuO₃ had a third too little. So a rise in κ that comes from adding either may not be real.", "atoms_in_the_cell": {"Hf": 14, "La": 16, "O": 61, "Sc": 6}, "density_g_per_cm3": 7.264, "youngs_modulus_gpa": 125.986, "mean_coordination": 6.583, "mean_bond_length_angstrom": 2.306, "formation_energy_ev_per_atom": -3.772, "bulk_modulus_gpa": 125.898, "shear_modulus_gpa": 47.249, "failures": [], "structure_from_the_learned_potential": {"cubic_cell_side_angstrom": 11.118, "positions_angstrom": {"Hf": [[3.985, 4.589, 5.567], [8.578, 8.615, 1.715], [3.085, 1.207, 6.347], [7.891, 6.803, 10.095], [0.993, 3.129, 3.378], [10.843, 6.262, 8.789], [4.837, 1.092, 0.254], [2.851, 10.565, 9.597], [2.489, 11.034, 3.373], [9.967, 10.96, 4.438], [3.309, 8.311, 4.806], [2.721, 6.63, 10.025], [10.857, 0.816, 8.284], [0.938, 9.398, 6.565]], "La": [[0.989, 8.317, 1.581], [8.578, 8.939, 7.17], [10.7, 0.578, 0.899], [10.6, 6.77, 4.878], [7.321, 1.915, 6.477], [6.42, 6.686, 4.302], [5.106, 8.706, 1.132], [3.063, 5.763, 2.444], [1.757, 3.407, 10.924], [9.96, 5.256, 1.5], [5.095, 4.306, 8.879], [4.917, 8.367, 7.814], [8.522, 2.941, 9.945], [6.382, 4.685, 1.475], [6.274, 10.511, 4.077], [10.92, 3.385, 6.302]], "O": [[4.706, 10.388, 10.524], [1.362, 1.842, 7.299], [6.347, 1.541, 10.063], [1.366, 5.156, 9.189], [10.112, 9.283, 0.562], [6.937, 8.603, 2.905], [0.211, 2.816, 1.561], [5.282, 8.738, 5.421], [10.002, 7.498, 2.65], [8.863, 10.66, 2.684], [10.025, 5.251, 7.229], [5.817, 5.209, 6.327], [3.423, 0.851, 1.885], [9.505, 5.335, 10.08], [3.751, 9.448, 3.095], [3.071, 7.52, 0.756], [1.04, 10.23, 8.434], [6.787, 5.051, 10.36], [1.021, 5.691, 1.22], [3.63, 11.044, 7.735], [9.379, 2.023, 7.671], [7.396, 1.778, 3.846], [6.096, 11.002, 1.58], [8.128, 6.701, 1.003], [10.814, 11.109, 6.372], [3.257, 8.582, 9.411], [4.035, 6.24, 8.501], [11.057, 7.779, 7.271], [1.708, 7.547, 3.734], [4.104, 2.919, 6.799], [2.329, 10.342, 5.3], [4.51, 0.914, 4.696], [0.807, 7.5, 10.128], [1.321, 10.3, 10.98], [2.157, 1.721, 4.313], [7.31, 8.777, 10.952], [9.506, 10.553, 9.023], [6.816, 9.98, 8.204], [10.974, 1.962, 9.97], [8.22, 10.79, 5.507], [8.474, 3.666, 5.683], [5.249, 6.548, 2.186], [7.822, 5.088, 3.269], [1.966, 4.32, 5.007], [9.437, 7.799, 9.247], [10.607, 4.492, 3.819], [0.624, 10.651, 2.878], [10.624, 9.089, 5.009], [7.224, 3.62, 8.079], [3.178, 1.499, 10.27], [3.629, 4.919, 10.882], [8.537, 0.774, 0.106], [10.435, 1.881, 4.188], [3.972, 6.445, 4.722], [2.672, 3.464, 2.255], [4.811, 4.071, 3.9], [8.426, 3.169, 1.463], [8.353, 6.964, 5.721], [7.068, 6.929, 8.236], [2.608, 8.196, 6.64], [5.589, 2.475, 1.608]], "Sc": [[7.804, 5.304, 6.933], [8.698, 3.351, 3.724], [7.347, 10.669, 9.994], [10.887, 9.194, 9.825], [7.522, 1.299, 1.818], [4.2, 2.331, 3.126]]}}, "structure_relaxed_by_dft": {"cubic_cell_side_angstrom": 11.091, "positions_angstrom": {"Hf": [[3.935, 4.689, 5.66], [8.554, 8.567, 1.702], [3.104, 1.219, 6.35], [7.894, 6.775, 10.047], [0.979, 3.099, 3.387], [10.85, 6.224, 8.789], [4.779, 1.195, 0.396], [2.939, 10.549, 9.58], [2.416, 11.004, 3.344], [9.957, 10.922, 4.411], [3.308, 8.335, 4.787], [2.775, 6.561, 10.016], [10.863, 0.822, 8.248], [0.958, 9.382, 6.55]], "La": [[0.972, 8.283, 1.561], [8.604, 8.892, 7.141], [10.565, 0.549, 0.809], [10.61, 6.739, 4.861], [7.308, 1.873, 6.35], [6.412, 6.614, 4.205], [5.03, 8.663, 1.068], [3.054, 5.73, 2.476], [1.707, 3.376, 10.941], [9.891, 5.208, 1.484], [5.025, 4.082, 8.911], [4.976, 8.239, 7.752], [8.422, 2.948, 9.859], [6.287, 4.562, 1.326], [6.255, 10.455, 4.059], [10.884, 3.398, 6.297]], "O": [[4.96, 10.58, 10.374], [1.369, 1.854, 7.272], [6.001, 2.363, 10.374], [1.387, 5.09, 9.192], [10.056, 9.242, 0.514], [6.882, 8.57, 2.836], [0.211, 2.704, 1.59], [5.275, 8.715, 5.382], [9.958, 7.489, 2.655], [8.822, 10.658, 2.612], [10.003, 5.271, 7.213], [5.799, 5.31, 6.304], [3.385, 0.901, 1.933], [9.5, 5.266, 10.05], [3.7, 9.44, 3.043], [3.03, 7.466, 0.807], [1.15, 10.228, 8.412], [6.762, 5.108, 10.23], [0.99, 5.633, 1.208], [3.658, 11.021, 7.728], [9.372, 2.02, 7.644], [7.471, 1.721, 3.878], [6.047, 10.958, 1.557], [8.141, 6.68, 0.971], [10.803, 11.078, 6.343], [3.534, 8.569, 9.594], [3.994, 6.153, 8.447], [11.063, 7.779, 7.284], [1.688, 7.549, 3.746], [4.071, 2.959, 6.813], [2.345, 10.334, 5.277], [4.601, 0.957, 4.824], [0.913, 7.484, 10.041], [1.359, 10.24, 10.961], [2.199, 1.713, 4.332], [7.214, 8.675, 10.884], [9.603, 10.472, 8.945], [6.808, 10.004, 8.131], [10.937, 1.94, 9.962], [8.211, 10.685, 5.457], [8.44, 3.71, 5.636], [5.255, 6.48, 2.075], [7.745, 5.008, 3.152], [1.919, 4.35, 5.017], [9.478, 7.75, 9.26], [10.563, 4.47, 3.772], [0.557, 10.638, 2.841], [10.624, 9.067, 4.997], [7.152, 3.567, 7.982], [3.119, 1.45, 10.301], [3.645, 4.872, 10.909], [8.27, 0.758, 11.015], [10.432, 1.871, 4.24], [3.951, 6.47, 4.685], [2.657, 3.449, 2.285], [4.746, 4.108, 3.999], [8.44, 3.069, 1.431], [8.347, 6.926, 5.633], [7.136, 7.013, 8.155], [2.646, 8.204, 6.647], [5.598, 2.394, 1.904]], "Sc": [[7.761, 5.304, 6.887], [8.673, 3.341, 3.696], [7.116, 10.48, 9.994], [10.932, 9.163, 9.758], [7.502, 1.256, 1.823], [4.167, 2.354, 3.3]]}}, "run_times": ["melt and quench on the learned potential PET-MAD-S 1.6 (with VASP's single points, to correct its pressure), 6 runs (97 to 100 atoms): 4,111 to 6,895 s each on 4 vCPUs (Intel Xeon).", "r²SCAN+rVV10 relaxation in VASP, 6 runs (97 to 100 atoms): 501 to 3,498 s each on 16 vCPUs (AMD EPYC, Intel Xeon).", "r²SCAN response to a field in VASP, 4 runs (97 to 100 atoms): 3,289 to 3,786 s each on 16 vCPUs (AMD EPYC).", "r²SCAN+rVV10 force constants in VASP, 4 runs (97 to 100 atoms): 905 to 1,857 s each on 16 vCPUs (AMD EPYC, Intel Xeon).", "r²SCAN+rVV10 elastic constants in VASP, 6 runs (97 to 100 atoms): 1,576 to 3,938 s each on 16 vCPUs (AMD EPYC).", "HSE06 levels in VASP, 4 runs (97 to 100 atoms): 358 to 601 s each on 16 vCPUs (AMD EPYC, Intel Xeon).", "r²SCAN optical spectrum in VASP, 4 runs (97 to 100 atoms): 783 to 1,439 s each on 16 vCPUs (AMD EPYC, Intel Xeon)."]}